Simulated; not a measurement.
{"formula": "C12H19N3O2", "space_group": "P-1", "property": "Bader charges", "method": {"name": "r²SCAN+rVV10, with Bader's analysis of the density", "program": "our DFT code", "known_error": "In our tests on over 100 crystals, our DFT code's and VASP's mean charges of an element differed by 0.01 e in the median, and by about 0.3 e at most, in perchlorates, where our DFT code's match a calculation with all the electrons."}, "notes": ["Sites are numbered by element in the order of the structure's list, and are given only where an element's atoms differ by 0.05 e or more.", "A Bader charge is not an oxidation state: in a salt it's usually smaller, and in an alloy it also counts how the atoms share the space.", "Our own script averages the atoms' charges, and gives any maximum of the density on a bond between two like atoms of a non-metal or metalloid to those atoms.", "The remaining notes are on the crystal's structure and ground state.", "In a crystal of molecules, the gap in r²SCAN+rVV10 was typically 35 to 45% narrower than by G₀W₀ in our tests."], "structure": {"cell": {"a": 5.611, "b": 8.481, "c": 12.61, "alpha": 94.95, "beta": 95.28, "gamma": 101.51}, "sites": [["C", "2i", -0.0197, 0.3865, 0.1494], ["C", "2i", 0.0843, 0.729, 0.4253], ["C", "2i", 0.1905, 0.2824, 0.571], ["C", "2i", 0.1615, 0.8961, 0.1054], ["C", "2i", 0.1767, 0.8508, 0.3485], ["C", "2i", 0.2039, 0.5997, 0.2875], ["C", "2i", 0.2344, 0.4688, 0.206], ["C", "2i", 0.2215, 0.7765, 0.537], ["C", "2i", 0.3506, 0.8239, 0.1698], ["C", "2i", 0.3566, 0.3453, 0.258], ["C", "2i", 0.4169, 0.0463, 0.7939], ["C", "2i", 0.4239, 0.6896, 0.0987], ["H", "2i", -0.0003, 0.2937, 0.0873], ["H", "2i", -0.0082, 0.8069, 0.0809], ["H", "2i", 0.1097, 0.5258, 0.8879], ["H", "2i", 0.1342, 0.67, 0.7933], ["H", "2i", 0.1194, 0.9962, 0.1553], ["H", "2i", 0.2228, 0.1657, 0.5391], ["H", "2i", 0.1527, 0.6834, 0.5876], ["H", "2i", 0.2565, 0.374, 0.5188], ["H", "2i", 0.1851, 0.8918, 0.5694], ["H", "2i", 0.2376, 0.942, 0.0349], ["H", "2i", 0.2896, 0.3177, 0.6509], ["H", "2i", 0.2407, 0.283, 0.3126], ["H", "2i", 0.275, 0.0971, 0.7527], ["H", "2i", 0.348, -0.0057, 0.864], ["H", "2i", 0.3861, 0.2563, 0.1954], ["H", "2i", 0.4183, 0.7879, 0.5362], ["H", "2i", 0.4322, 0.4527, 0.0737], ["H", "2i", 0.4605, 0.952, 0.7397], ["H", "2i", 0.4675, 0.5962, 0.6976], ["O", "2i", 0.185, 0.9957, 0.3562], ["O", "2i", 0.4744, 0.2744, 0.9817], ["N", "2i", 0.1212, 0.5737, 0.3768], ["N", "2i", 0.2462, 0.76, 0.2642], ["N", "2i", 0.3866, 0.5386, 0.1264]], "relaxed_in": "r²SCAN+rVV10", "starting_structure": "a measured one from the Crystallography Open Database"}, "values": {"mean_charges_e": {"C": 0.43, "H": 0.06, "O": -1.24, "N": -1.27}, "charges_of_unlike_sites_e": {"C1": -0.02, "C2": 0.36, "C3": -0.03, "C4": -0.03, "C5": 1.46, "C6": 1.15, "C7": 0.42, "C8": -0.03, "C9": 0.38, "C10": -0.02, "C11": -0.02, "C12": 1.53, "H1": 0.03, "H2": 0.03, "H3": 0.01, "H4": 0.04, "H5": 0.05, "H6": 0.05, "H7": 0.06, "H8": 0.06, "H9": 0.04, "H10": 0.04, "H11": -0.01, "H12": 0.07, "H13": 0.02, "H14": 0.04, "H15": 0.03, "H16": 0.03, "H17": 0.49, "H18": 0.06, "H19": 0.03, "N1": -1.21, "N2": -1.3, "N3": -1.32}, "mean_basin_volumes_Å3": {"C": 7.7, "H": 6.4, "O": 17.8, "N": 13.5}}, "ground_state": {"method": "r²SCAN+rVV10", "program": "our DFT code", "energy_above_hull_meV_per_atom": 118, "magnetic_order": "none"}, "notes_on_the_results": {"notes": ["The remaining notes are on the crystal's structure and ground state.", "Its volume ends 9% smaller than in the measured structure from which it began. The calculation leaves out thermal and zero-point expansion."]}, "run_times": {"this_property": ["Our DFT code, r²SCAN+rVV10 single point with Bader charges (72 atoms, 80 k-points): 58 s on 16 vCPUs (Intel Xeon)."]}}